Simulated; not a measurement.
{"formula": "SrZn(CO3)2", "space_group": "R-3", "property": "electronic permittivity and Born charges", "method": {"name": "HSE06 perturbation theory, with the ions held, on the structure from r²SCAN", "program": "dft", "known_error": "In our tests of HSE06 on 19 crystals without moments, the electronic permittivity was typically 2% from the measured one, and at worst 35% too low."}, "notes": ["The indices and the reflectance, at normal incidence, hold well below the gap and above the vibrations, and the polarisability is by Clausius and Mossotti's relation. A single permittivity is a mean over directions, and the single index and the reflectance follow from the mean electronic permittivity. The principal indices are listed lowest first, and the birefringence is their spread.", "Tensors have x along a and y in the plane of a and b, and a Born tensor is that of the atom at its site's listed position, with a row for each direction of the field.", "The structure's stability wasn't tested in HSE06.", "The remaining notes are on the crystal's structure and ground state.", "The gap in r²SCAN is typically 20 to 30% too narrow, by our tests."], "structure": {"cell": {"a": 4.907, "c": 16.633}, "sites": [["Sr", "3a", 0, 0, 0], ["Zn", "3b", 0, 0, 0.5], ["C", "6c", 0, 0, 0.239], ["O", "18f", 0.0503, 0.2836, 0.241]], "relaxed_in": "r²SCAN", "starting_structure": "a calculated one, made by putting other elements into a structure from the Materials Project or the Crystallography Open Database and relaxing it with the learned potential PET-OMat"}, "values": {"electronic_permittivity": 2.75, "refractive_index": 1.66, "principal_refractive_indices": [1.533, 1.716, 1.716], "birefringence": 0.182, "reflectance_below_the_gap": 0.061, "electronic_polarisability_Å3_per_formula_unit": 10.2, "electronic_permittivity_tensor": [[2.94, 0, 0], [0, 2.94, 0], [0, 0, 2.35]], "born_charges_e": [{"site": "Sr", "mean": 2.53, "tensor": [[2.48, 0.14, 0], [-0.14, 2.48, 0], [0, 0, 2.63]]}, {"site": "Zn", "mean": 2.52, "tensor": [[2.68, -0.23, 0], [0.23, 2.68, 0], [0, 0, 2.2]]}, {"site": "C", "mean": 2.31, "tensor": [[3.3, 0.13, 0], [-0.13, 3.3, 0], [0, 0, 0.33]]}, {"site": "O", "mean": -1.61, "tensor": [[-1.42, 0.44, 0.19], [0.49, -2.5, 0.08], [0.16, 0.09, -0.91]]}]}, "ground_state": {"method": "r²SCAN", "program": "dft", "energy_above_hull_meV_per_atom": 23, "magnetic_order": "none"}, "run_times": {"this_property": ["HSE06 single point (10 atoms, 25 k-points): 10 s on 16 vCPUs (Intel Xeon).", "HSE06 DFPT permittivity and Born charges with their ground state (10 atoms, 25 k-points, further k-points of its own for the field's response): 17 s on 16 vCPUs (Intel Xeon).", "Together these used 7.2 vCPU-minutes."]}}